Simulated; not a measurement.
{"formula": "CuSb6O8(SO4)2", "space_group": "P-1", "property": "effective masses", "method": {"name": "r²SCAN+rVV10 without spin–orbit coupling or phonons, as the bare bands' conductivity masses, averaged over each edge's carriers at 300 K", "program": "The DFT code and BoltzTraP2 26.3.1", "known_error": "We have no test on magnets or on bands as narrow as its electrons' and holes', whose masses depend strongly on the functional, and whose real carriers often hop as small polarons."}, "notes": ["A carrier's mass is the harmonic mean over directions.", "The distance to the next band is the least at one k-point, among the states within 0.1 eV of the edge.", "The moments are held in their order, which a real crystal may have lost at 300 K. Another order, even of nearly the same energy, can halve or double a heavy mass.", "Values are capped at 50 mₑ. A heavier mass is only rough, and the interpolation's noise can make it far too light.", "The remaining notes are on the crystal's structure and ground state.", "r²SCAN binds monovalent Cu in oxides too weakly against divalent Cu and the metal, by about 0.1 eV for each Cu atom in our test against measurement. So it makes Cu₂O unstable against CuO and Cu, though the real one is stable.", "Without a U, the gap in r²SCAN+rVV10 of a compound with moments on an open d shell can be several times too narrow.", "r²SCAN+rVV10 can choose the wrong magnetic order, or give one to a crystal that really has none."], "caution": "Some of these results are doubtful; see the notes after them.", "structure": {"cell": {"a": 5.514, "b": 7.654, "c": 9.263, "alpha": 96.37, "beta": 93.7, "gamma": 109.89}, "sites": [["Cu", "1a", 0, 0, 0], ["Sb", "2i", 0.2963, 0.9822, 0.7195], ["Sb", "2i", 0.3423, 0.356, 0.303], ["Sb", "2i", 0.3431, 0.6636, 0.9829], ["O", "2i", 0.0361, 0.16, 0.1835], ["O", "2i", 0.058, 0.5187, 0.2715], ["O", "2i", 0.1058, 0.2603, 0.5982], ["O", "2i", 0.2482, 0.8499, 0.2533], ["O", "2i", 0.323, 0.7342, 0.4791], ["O", "2i", 0.3314, 0.129, 0.9227], ["O", "2i", 0.4422, 0.7985, 0.7961], ["O", "2i", 0.4638, 0.48, 0.1278], ["S", "2i", 0.1283, 0.712, 0.3559]], "relaxed_in": "r²SCAN+rVV10", "starting_structure": "a measured one from the Crystallography Open Database"}, "values": {"electron_mass_mₑ": "over 50", "electron_masses_by_direction_mₑ": {"at 12° from c": "over 50", "at 10° from the normal to the bc plane": "over 50", "along b": "over 50"}, "electron_mass_within_layers_mₑ": "over 50", "electron_density_of_states_mass_mₑ": 17, "effective_density_of_conduction_states_at_300_K_per_cm3": 1.7e+21, "distance_to_the_next_conduction_band_of_its_spin_eV": 2.34, "hole_mass_mₑ": 5.4, "hole_masses_by_direction_mₑ": {"at 4° from the normal to the bc plane": 2.5, "at 25° from the normal to the ab plane": 10, "at 25° from b": 16}, "hole_mass_within_layers_mₑ": 4.3, "hole_density_of_states_mass_mₑ": 4.0, "effective_density_of_valence_states_at_300_K_per_cm3": 2e+20, "distance_to_the_next_valence_band_of_its_spin_eV": 0.13}, "ground_state": {"method": "r²SCAN+rVV10", "program": "dft", "energy_above_hull_meV_per_atom": 9, "magnetic_order": "antiferromagnetic"}, "notes_on_the_results": {"notes": ["Electrons: 100 mₑ at 12° from c, 190 at 10° from the normal to the bc plane and 810 along b, with a harmonic mean of 180. Within the layers the mass runs from 180 mₑ at 6° from the normal to the bc plane to 810 along b, with a harmonic mean of 290. Their density-of-states mass, with all bands and valleys, is 16.6 mₑ. At the edge's own wavevector, the next band of its spin lies 2.34 eV higher. Among the states within 0.1 eV of the edge, that vertical distance is no smaller.", "The gap of these bands, 1.36 eV, is well under HSE06's, 2.91, but HSE06 can overstate the gaps of such compounds, so either may be the nearer.", "The magnetic cell is twice as large as the crystal's primitive cell. That folds the bands, so the next band can be the same one, brought from another wavevector."]}, "run_times": {"this_property": ["r²SCAN+rVV10 single point with band energies, 7 runs (50 atoms, 56 k-points, spin-polarised): from 36 s (bands at 1 k-point) to 3.5 min (bands at 160 k-points) on 16 vCPUs (AMD EPYC), summing to 17 min.", "BoltzTraP2, band interpolation and Boltzmann transport (50 atoms, 16 bands, 186 irreducible k-points): 3 s on 4 vCPUs (AMD EPYC).", "Together these used 4.7 vCPU-hours."]}}